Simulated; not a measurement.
{"formula": "ZrTaN", "space_group": "P4/nmm", "property": "barrier to an atom's migration", "of": {"atom": "N", "mechanism": "vacancy", "path": "the easiest"}, "method": {"name": "r²SCAN in a supercell, on paths from nudged elastic bands in the learned potential PET-MAD", "program": "The DFT code, with UPET 0.3.1 and ASE 3.30 for the paths", "known_error": ""}, "notes": ["The barrier is the least energy, above the lowest form of one isolated vacancy, at which the hops that were found join into an endless path. The energy to make the vacancy, its binding to other defects, and zero-point motion are left out.", "The supercell has 48 atoms and repeats every 9.4 Å, with the crystal's lattice held. The vacancy is neutral, since the crystal is a metal.", "The potential's own figures and the size corrections come from structures that the learned potential PET-MAD relaxed and DFT didn't. The potential was trained on r²SCAN.", "Each energy has its own size correction, for the strain between the defect and its periodic copies, which the potential finds in a cell of 288 atoms.", "The search follows a limited number of forms and hops, and can miss a lower path.", "Fixed settings of the search for hops, unless a run says otherwise: BFGS relaxes the defect's forms to 0.015 eV/Å or for 150 steps, whichever comes first. Each hop is first relaxed halfway along, in up to 5 of the roomiest ways past the atoms in between. Only hops that may bear on a barrier, and a few more, get a band, by one of those ways. Another way gets one only if its middle lies below that band's top, so a lower way can be missed. A band starts with 5 to 9 images between its ends, and has springs of 1 eV/Å² and the improved tangent. FIRE moves it to 0.3 eV/Å or for 25 steps, and then, with its top image climbing and looser limits for the others, to 0.04 eV/Å or for 80 steps. A band that passes a resting place is split there. A top image that hasn't settled is then moved on its own, by BFGS. A hop is given up if its ends relax to other places, if over 0.12 eV/Å is left on its top image, or if an atom jumps over 2.2 Å between images. In a larger cell BFGS relaxes each form and saddle to 0.01 eV/Å or for 110 steps, with a saddle kept from moving along its unstable mode, or along its band if none is found. It counts as lost there if its fastest atom's distance to one of its 4 nearest neighbours changes by over 0.3 Å. Any band still running 120 minutes into the search is stopped, and so is any relaxation at 180 minutes.", "Fixed settings of the denser bands in PET-MAD: up to 12 hops that still have no saddle, and may decide the easiest path or the barrier that was asked for, get such bands from two starts, and keep the lower. Those have 7 to 35 images between their ends, whatever number the run has set, and springs of 5 eV/Å². FIRE moves them whole for up to 250 steps, and only then do their top images climb, by BFGS. They are given up 220 minutes into the search, and in this potential the search's other two limits on time are 180 minutes longer than usual.", "Fixed settings of DFT's correction of a hop: it takes up to 10 quasi-Newton steps, which start from the potential's force constants and move no atom over 0.2 Å. They end once the next is predicted to change the energy by under 0.02 eV, or 0.06 after the last that is allowed, and that change is added. A saddle whose first forces reach 0.15 eV/Å (rms) is also tested by a step off it, if any step is left.", "The values leave out spin–orbit coupling."], "values": {"barrier_eV": 2.32, "path_crosses_the_crystal": "in the ab plane", "hops_calculated_in_DFT": [{"between": "two N sites", "length_Å": 3.34, "direction": "along a", "saddle_above_the_lowest_form_eV": 2.32}], "neighbours_of_the_moving_atom": {"at_the_limiting_saddle": "2 Zr at 2.02 Å and 1 Ta at 2.04 Å", "nearest_other_atom_there": "Ta at 2.46 Å", "nearest_Zr_there_had_they_not_moved": "1.74 Å", "nearest_Zr_when_it_is_on_its_lattice_site": "5 at 2.22 to 2.36 Å"}, "size_correction_in_the_barrier_eV": -0.18, "by_the_learned_potential_alone": {"barrier_eV": 1.85, "energies_along_the_limiting_hop_without_size_correction_eV": [0.0, 0.57, 1.61, 2.04, 1.84, 2.03, 1.66, 0.62, 0.0], "limiting_hop_bows_by_Å": 0.5}}, "structure": {"origin_choice": 2, "cell": {"a": 3.34, "c": 7.779}, "sites": [["Zr", "2c", 0.25, 0.25, 0.1442], ["Ta", "2c", 0.25, 0.25, 0.5878], ["N", "2c", 0.25, 0.25, 0.859]], "relaxed_in": "r²SCAN", "starting_structure": "a calculated one from the Alexandria database"}, "ground_state": {"method": "r²SCAN", "program": "dft", "energy_above_hull_meV_per_atom": 33, "magnetic_order": "none"}, "notes_on_the_results": {"notes": ["In the potential, and before any correction for the cell's size, the limiting hop has a resting place on the way, 0.20 eV below the saddle.", "On the potential's vacancy and saddle, r²SCAN found forces of 0.27 eV/Å (rms). Relaxing them in r²SCAN moved atoms by up to 0.08 Å. That took 1 step for the vacancy and 3 steps for the saddle.", "Of 4 candidate hops, the potential has a finished band for each. With no correction for the cell's size, it has the limiting hop's top at 2.04 eV. The lowest hops that this calculation left to the potential are one of 6.06 Å, with its top at 3.15 eV; one of 4.72 Å along ⟨110⟩, at 3.28 eV by a path that bows 2.2 Å; one of 3.22 Å, at 3.64 eV.", "Joining hops into one network in all three directions takes 3.79 eV, by a calculation that rests partly on structures which only the potential relaxed.", "In the supercell the potential has 2.04 eV for the saddle that limits its own easiest path, and on the same structures, with no atom moved, a second potential, PET-OMat, has 2.20 eV."]}, "run_times": {"this_property": ["The learned potential PET-MAD, relaxations and nudged elastic bands for a vacancy's hops, then single points of the smaller cell in PET-OMat (47 atoms, at least 4 paths, minima and saddles relaxed again with 287 atoms): 32 min on 16 vCPUs (AMD EPYC).", "The learned potential PET-MAD, finite-difference Hessian to precondition DFT's steps, 2 runs (47 atoms): 28 to 30 s each on 4 vCPUs (AMD EPYC).", "r²SCAN single point, 7 runs (47 atoms, 75 k-points): 21 s to 3.0 min each on 16 vCPUs, summing to 7.5 min.", "Together these used 10 vCPU-hours."]}}